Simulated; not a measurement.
{"material": "PdSb₂ on 6H-SiC(0001)", "family": "contacts to silicon carbide", "design": {"semiconductor": "6H-SiC", "face": "(0001)", "contact": "PdSb2"}, "name": "PdSb₂ on 6H-SiC(0001)", "semiconductor": "6H-SiC", "semiconductor_face": "(0001)", "contact": "PdSb2", "contact_structure": "relaxed from COD 9012347", "contact_space_group": "Pa-3", "spin": "none, so any magnetic order is left out", "terminating_element": null, "segregated_element": null, "method": "Periodic cells of alternating semiconductor and contact, each with two interfaces and its own orientation of the contact, which takes the strain. The learned potential PET-MAD chose each cell's endings and arrangement. Our DFT code then relaxed all but the semiconductor's middle in r²SCAN (PAW, 480 eV). A barrier joins r²SCAN's Fermi level to the bulk's HSE06 band edges through the electrostatic potential in that middle, with spin–orbit coupling in the valence edge. It is the named face's, and the interface energy is the mean of that face's and the opposite one's. The interface energy is against the bulk semiconductor and the strained contact, whose strain energy is the learned potential's, at the chemical potentials given, which are in the middle of any range that is left free, and against the pure element for any added atoms. That with no reservoir has each cell at the potentials that favour it least, of those that the two crystals allow. A relaxation has settled once its forces are under 0.12 eV/Å and the next step promises under 0.03 eV, or once they are under 0.35 eV/Å and two steps have gained under 0.03 eV.", "check_against_measurements": {"summary": "This method failed its comparison with measurements on such contacts. Against 8 published barriers of cleanly laid or reacted contacts on bare 6H-SiC, it was 0.39 eV off (root mean square), and 0.18 eV too high on average. Seven more, on oxygen-covered 3C-SiC, were 0.71 eV too low. Over all 15, the difference between two contacts was 0.51 eV off, which is worse than the 0.41 eV of predicting none, and had the right sign in only 12 of 23 pairs that differ by 0.2 eV or more. Most compounds, and interface energies, are unchecked. The calculated gaps are 0.11 to 0.14 eV under the measured ones in Hara's thesis (Kyoto University). So these values are this method's, and aren't known to be a real contact's.", "properties": {}}, "notes": ["with one cell, the barrier is that of the arrangement found, and another search could give a different one", "on this polar face the barrier is rough, as the potential's slope in the semiconductor's middle is followed in a straight line to the face", "every interface is clean and at 0 K; the search lets the outer 3 to 4 Å of each crystal mix, which for a reactive metal can take up most or all of the contact, as that may be only 11 Å thick", "the search is short and can miss the lowest arrangement, and the barriers have no image lowering or band bending", "the k-mesh is shifted to leave out the zone's centre, so states at a band's very edge aren't sampled; a negative barrier means that the Fermi level lies in the band, and its size is rough", "VASP supplied the band edges' small steps from the k-mesh to the true extrema, and the spin–orbit shift", "the search could add or remove outer atoms, so the element that meets the contact needn't be the one that usually ends this face"], "electron_barrier_eV": 1.34, "hole_barrier_eV": 1.57, "hse06_band_gap_eV": 2.91, "interface_energy_J_per_m2": 1.89, "interface_energy_with_no_reservoir_J_per_m2": 2.55, "values_are": "means over the cells", "cells_without_a_result": 0, "barrier_standard_error_eV": 0.27, "barrier_standard_error_is": "from the 0.27 eV by which such a contact's cells usually scatter", "chemical_potentials_against_the_elements_eV": {"Si": -0.36, "C": -0.36, "Pd": -0.52, "Sb": -0.26}, "cells": [{"contact_face": "(111)", "contact_strains_percent": [0.0, 0.0], "area_angstrom2": 73.8, "formula": "C72Pd18Sb25Si81", "electron_barrier_eV": 1.34, "hole_barrier_eV": 1.57, "interface_energy_J_per_m2": 1.89, "rough_electron_barrier_at_the_opposite_face_eV": 1.04, "k_mesh": [4, 4, 1], "largest_force_eV_per_angstrom": 0.064, "relaxation_settled": true, "thickest_mixed_layer_angstrom": 0.0, "contact_atoms": 43, "contact_atoms_over_3.6_angstrom_from_the_semiconductors": 26, "structure_from_the_learned_potential": {"lattice_angstrom": [[9.23, 0.0, 0.0], [-4.615, 7.993, 0.0], [2.16, -0.215, 35.629]], "species": ["Sb", "Sb", "Sb", "Sb", "Sb", "Sb", "Sb", "Pd", "Pd", "Pd", "Pd", "Pd", "Si", "Si", "Si", "Si", "Si", "Si", "Si", "Si", "Si", "C", "C", "C", "C", "C", "C", "C", "C", "C", "Si", "Si", "Si", "Si", "Si", "Si", "Si", "Si", "Si", "C", "C", "C", "C", "C", "C", "C", "C", "C", "Si", "Si", "Si", "Si", "Si", "Si", "Si", "Si", "Si", "C", "C", "C", "C", "C", "C", "C", "C", "C", "Si", "Si", "Si", "Si", "Si", "Si", "Si", "Si", "Si", "C", "C", "C", "C", "C", "C", "C", "C", "C", "Si", "Si", "Si", "Si", "Si", "Si", "Si", "Si", "Si", "C", "C", "C", "C", "C", "C", "C", "C", "C", "Si", "Si", "Si", "Si", "Si", "Si", "Si", "Si", "Si", "C", "C", "C", "C", "C", "C", "C", "C", "C", "Si", "Si", "Si", "Si", "Si", "Si", "Si", "Si", "Si", "C", "C", "C", "C", "C", "C", "C", "C", "C", "Si", "Si", "Si", "Si", "Si", "Si", "Si", "Si", "Si", "C", "C", "C", "C", "C", "C", "C", "C", "C", "Si", "Si", "Si", "Si", "Si", "Si", "Si", "Si", "Si", "Pd", "Pd", "Sb", "Pd", "Pd", "Pd", "Sb", "Sb", "Sb", "Sb", "Sb", "Sb", "Sb", "Sb", "Pd", "Pd", "Pd", "Pd", "Sb", "Sb", "Sb", "Sb", "Sb", "Sb", "Sb", "Sb", "Pd", "Pd", "Pd", "Pd", "Sb"], "cartesian_positions_angstrom": [[4.423, 1.302, -13.866], [3.219, 7.487, -13.831], [-1.501, 3.436, -13.67], [4.601, 4.044, -13.228], [1.138, 5.377, -12.87], [0.815, 1.279, -12.944], [-2.168, 6.973, -11.916], [0.036, 3.313, -11.222], [7.737, 0.742, -11.167], [6.396, 3.833, -11.153], [2.891, 3.756, -11.157], [4.44, 0.615, -11.122], [6.11, 1.798, -9.871], [4.619, 4.718, -9.781], [3.077, 6.878, -9.736], [2.834, 1.782, -9.785], [-1.254, 4.725, -9.701], [1.432, 4.8, -9.695], [0.342, 1.441, -9.73], [-0.005, 6.79, -9.668], [-3.578, 7.073, -9.693], [6.149, 1.785, -7.962], [4.612, 4.453, -7.896], [3.069, 1.784, -7.901], [-1.501, 4.447, -7.853], [0.018, 1.745, -7.877], [3.066, 7.102, -7.852], [-3.094, 7.081, -7.855], [1.535, 4.459, -7.836], [-0.006, 7.1, -7.82], [-1.523, 2.654, -7.297], [4.612, 2.67, -7.293], [3.059, 0.001, -7.258], [6.146, 0.013, -7.256], [1.535, 2.668, -7.244], [-3.066, 5.313, -7.236], [3.08, 5.33, -7.21], [4.604, 7.984, -7.206], [0.008, 5.334, -7.163], [-0.004, -0.005, -5.326], [7.691, 2.659, -5.38], [6.156, 5.322, -5.345], [-1.548, 7.996, -5.357], [1.536, 2.668, -5.349], [0.001, 5.33, -5.3], [1.537, 8.003, -5.357], [4.615, 2.664, -5.38], [3.079, 5.327, -5.33], [3.071, 7.107, -4.711], [6.154, 1.782, -4.728], [4.618, 4.436, -4.718], [-3.078, 7.101, -4.714], [-0.002, 1.777, -4.72], [-1.54, 4.431, -4.714], [-0.004, 7.116, -4.714], [3.076, 1.778, -4.726], [1.542, 4.439, -4.704], [3.077, 7.105, -2.831], [6.153, 1.776, -2.831], [4.615, 4.441, -2.831], [-3.077, 7.105, -2.831], [0.0, 1.776, -2.831], [-1.538, 4.441, -2.831], [0.0, 7.105, -2.831], [3.077, 1.776, -2.831], [1.538, 4.441, -2.831], [1.538, 6.217, -2.204], [4.615, 0.888, -2.204], [3.077, 3.553, -2.204], [4.615, 6.217, -2.204], [7.692, 0.888, -2.204], [6.153, 3.553, -2.204], [-1.538, 6.217, -2.204], [1.538, 0.888, -2.204], [0.0, 3.553, -2.204], [1.538, 6.217, -0.317], [4.615, 0.888, -0.317], [3.077, 3.553, -0.317], [4.615, 6.217, -0.317], [7.692, 0.888, -0.317], [6.153, 3.553, -0.317], [-1.538, 6.217, -0.317], [1.538, 0.888, -0.317], [0.0, 3.553, -0.317], [0.0, 0.0, 0.314], [7.692, 2.664, 0.314], [6.153, 5.329, 0.314], [-1.538, 7.993, 0.314], [1.538, 2.664, 0.314], [0.0, 5.329, 0.314], [1.538, 7.993, 0.314], [4.615, 2.664, 0.314], [3.077, 5.329, 0.314], [0.0, 0.0, 2.206], [7.692, 2.664, 2.206], [6.153, 5.329, 2.206], [-1.538, 7.993, 2.206], [1.538, 2.664, 2.206], [0.0, 5.329, 2.206], [1.538, 7.993, 2.206], [4.615, 2.664, 2.206], [3.077, 5.329, 2.206], [1.538, 6.217, 2.831], [4.615, 0.888, 2.831], [3.077, 3.553, 2.831], [4.615, 6.217, 2.831], [7.692, 0.888, 2.831], [6.153, 3.553, 2.831], [-1.538, 6.217, 2.831], [1.538, 0.888, 2.831], [0.0, 3.553, 2.831], [1.539, 6.216, 4.723], [4.614, 0.891, 4.718], [3.078, 3.557, 4.722], [4.614, 6.218, 4.721], [7.692, 0.884, 4.73], [6.148, 3.556, 4.722], [-1.54, 6.218, 4.716], [1.538, 0.891, 4.72], [0.005, 3.552, 4.727], [3.078, 7.095, 5.357], [6.152, 1.78, 5.344], [4.609, 4.448, 5.358], [-3.079, 7.107, 5.34], [0.002, 1.774, 5.355], [-1.54, 4.439, 5.336], [-0.002, 7.107, 5.338], [3.076, 1.782, 5.342], [1.547, 4.442, 5.357], [-1.54, 4.436, 7.218], [-0.004, 7.109, 7.22], [-3.079, 7.108, 7.225], [3.076, 1.788, 7.23], [6.149, 1.782, 7.233], [0.004, 1.772, 7.255], [3.078, 7.085, 7.26], [1.55, 4.441, 7.261], [4.608, 4.456, 7.262], [-0.006, 5.322, 7.833], [1.543, 7.993, 7.838], [3.067, 0.013, 7.841], [7.689, 2.669, 7.856], [-3.065, 5.336, 7.857], [4.609, 2.678, 7.863], [4.613, 7.976, 7.876], [1.546, 2.667, 7.882], [3.074, 5.322, 7.954], [-0.017, 5.322, 9.699], [6.154, 0.002, 9.717], [3.064, 0.029, 9.725], [-3.041, 5.345, 9.739], [4.606, 2.696, 9.754], [7.688, 2.657, 9.764], [4.607, 7.955, 9.779], [1.542, 2.662, 9.798], [3.067, 5.307, 9.963], [-0.011, 7.107, 10.246], [-0.006, 1.753, 10.312], [6.131, 1.772, 10.334], [-3.052, 7.105, 10.436], [3.098, 1.787, 10.452], [4.718, 4.441, 10.475], [-1.52, 4.423, 10.466], [1.429, 4.417, 10.501], [3.044, 7.138, 10.512], [6.281, 4.518, 12.585], [-0.007, 4.192, 12.652], [-0.02, 6.886, 12.782], [-2.884, 7.207, 12.82], [3.224, 1.447, 12.828], [2.674, 7.616, 12.854], [0.156, 1.371, 12.892], [5.807, 1.96, 12.901], [4.31, 5.735, 13.873], [2.235, 3.631, 13.938], [-1.448, 4.448, 14.964], [2.75, 0.268, 15.247], [1.933, 7.448, 15.468], [-0.214, 1.381, 15.968], [4.242, 6.591, 16.537], [-0.365, 6.498, 16.537], [6.643, 2.503, 16.519], [2.091, 2.617, 16.514], [4.392, 3.923, 16.906], [-2.677, 6.582, 17.908], [5.381, 0.587, 17.987], [0.882, 4.579, 17.898], [1.943, 1.29, 18.89], [3.122, 7.176, 18.924], [-1.44, 3.202, 18.845], [4.304, 3.861, 19.87], [4.259, 1.201, 20.329], [-0.357, 1.206, 20.315], [1.979, 5.128, 20.344], [-2.616, 5.279, 20.232], [-0.289, 6.491, 20.691]]}, "structure_relaxed_in_r2scan": {"lattice_angstrom": [[9.23, 0.0, 0.0], [-4.615, 7.993, 0.0], [2.308, -0.355, 35.676]], "species": ["Sb", "Sb", "Sb", "Sb", "Sb", "Sb", "Sb", "Pd", "Pd", "Pd", "Pd", "Pd", "Si", "Si", "Si", "Si", "Si", "Si", "Si", "Si", "Si", "C", "C", "C", "C", "C", "C", "C", "C", "C", "Si", "Si", "Si", "Si", "Si", "Si", "Si", "Si", "Si", "C", "C", "C", "C", "C", "C", "C", "C", "C", "Si", "Si", "Si", "Si", "Si", "Si", "Si", "Si", "Si", "C", "C", "C", "C", "C", "C", "C", "C", "C", "Si", "Si", "Si", "Si", "Si", "Si", "Si", "Si", "Si", "C", "C", "C", "C", "C", "C", "C", "C", "C", "Si", "Si", "Si", "Si", "Si", "Si", "Si", "Si", "Si", "C", "C", "C", "C", "C", "C", "C", "C", "C", "Si", "Si", "Si", "Si", "Si", "Si", "Si", "Si", "Si", "C", "C", "C", "C", "C", "C", "C", "C", "C", "Si", "Si", "Si", "Si", "Si", "Si", "Si", "Si", "Si", "C", "C", "C", "C", "C", "C", "C", "C", "C", "Si", "Si", "Si", "Si", "Si", "Si", "Si", "Si", "Si", "C", "C", "C", "C", "C", "C", "C", "C", "C", "Si", "Si", "Si", "Si", "Si", "Si", "Si", "Si", "Si", "Pd", "Pd", "Sb", "Pd", "Pd", "Pd", "Sb", "Sb", "Sb", "Sb", "Sb", "Sb", "Sb", "Sb", "Pd", "Pd", "Pd", "Pd", "Sb", "Sb", "Sb", "Sb", "Sb", "Sb", "Sb", "Sb", "Pd", "Pd", "Pd", "Pd", "Sb"], "cartesian_positions_angstrom": [[4.334, 1.58, -13.834], [3.038, 7.573, -13.863], [-1.614, 3.518, -13.691], [4.703, 4.329, -13.191], [1.145, 5.268, -13.066], [0.695, 1.328, -13.011], [-2.236, 7.159, -11.963], [0.106, 3.332, -11.221], [7.76, 0.77, -11.173], [6.382, 3.64, -11.078], [2.998, 3.761, -11.1], [4.416, 0.665, -11.12], [6.115, 1.677, -9.818], [4.695, 4.702, -9.744], [3.105, 6.899, -9.738], [2.824, 1.783, -9.773], [-1.289, 4.708, -9.724], [1.446, 4.822, -9.714], [0.342, 1.458, -9.724], [-0.052, 6.773, -9.702], [-3.565, 7.045, -9.705], [6.153, 1.754, -7.936], [4.626, 4.448, -7.872], [3.066, 1.785, -7.895], [-1.498, 4.436, -7.859], [0.022, 1.74, -7.874], [3.079, 7.089, -7.843], [-3.088, 7.075, -7.859], [1.537, 4.463, -7.847], [-0.011, 7.086, -7.835], [-1.522, 2.646, -7.297], [4.616, 2.66, -7.287], [3.066, -0.002, -7.264], [6.146, -0.014, -7.252], [1.536, 2.673, -7.244], [-3.053, 5.308, -7.227], [3.084, 5.321, -7.207], [4.612, 7.978, -7.202], [0.007, 5.327, -7.169], [0.0, -0.007, -5.324], [7.692, 2.654, -5.377], [6.162, 5.321, -5.339], [-1.545, 7.994, -5.36], [1.538, 2.668, -5.348], [0.003, 5.326, -5.305], [1.538, 7.993, -5.353], [4.619, 2.66, -5.374], [3.082, 5.323, -5.327], [3.074, 7.103, -4.712], [6.156, 1.775, -4.729], [4.622, 4.432, -4.718], [-3.073, 7.1, -4.714], [-0.001, 1.775, -4.721], [-1.536, 4.427, -4.714], [-0.003, 7.11, -4.716], [3.078, 1.776, -4.728], [1.543, 4.437, -4.705], [3.077, 7.105, -2.831], [6.153, 1.776, -2.831], [4.615, 4.441, -2.831], [-3.077, 7.105, -2.831], [0.0, 1.776, -2.831], [-1.538, 4.441, -2.831], [0.0, 7.105, -2.831], [3.077, 1.776, -2.831], [1.538, 4.441, -2.831], [1.538, 6.217, -2.204], [4.615, 0.888, -2.204], [3.077, 3.553, -2.204], [4.615, 6.217, -2.204], [7.692, 0.888, -2.204], [6.153, 3.553, -2.204], [-1.538, 6.217, -2.204], [1.538, 0.888, -2.204], [0.0, 3.553, -2.204], [1.538, 6.217, -0.317], [4.615, 0.888, -0.317], [3.077, 3.553, -0.317], [4.615, 6.217, -0.317], [7.692, 0.888, -0.317], [6.153, 3.553, -0.317], [-1.538, 6.217, -0.317], [1.538, 0.888, -0.317], [0.0, 3.553, -0.317], [0.0, 0.0, 0.314], [7.692, 2.664, 0.314], [6.153, 5.329, 0.314], [-1.538, 7.993, 0.314], [1.538, 2.664, 0.314], [0.0, 5.329, 0.314], [1.538, 7.993, 0.314], [4.615, 2.664, 0.314], [3.077, 5.329, 0.314], [0.0, 0.0, 2.206], [7.692, 2.664, 2.206], [6.153, 5.329, 2.206], [-1.538, 7.993, 2.206], [1.538, 2.664, 2.206], [0.0, 5.329, 2.206], [1.538, 7.993, 2.206], [4.615, 2.664, 2.206], [3.077, 5.329, 2.206], [1.538, 6.217, 2.831], [4.615, 0.888, 2.831], [3.077, 3.553, 2.831], [4.615, 6.217, 2.831], [7.692, 0.888, 2.831], [6.153, 3.553, 2.831], [-1.538, 6.217, 2.831], [1.538, 0.888, 2.831], [0.0, 3.553, 2.831], [1.538, 6.216, 4.72], [4.612, 0.892, 4.713], [3.076, 3.557, 4.717], [4.612, 6.219, 4.716], [7.691, 0.885, 4.726], [6.145, 3.556, 4.717], [-1.542, 6.217, 4.712], [1.537, 0.891, 4.715], [0.004, 3.552, 4.724], [3.076, 7.096, 5.357], [6.149, 1.781, 5.342], [4.606, 4.45, 5.355], [-3.081, 7.108, 5.339], [0.001, 1.775, 5.354], [-1.543, 4.439, 5.336], [-0.005, 7.108, 5.334], [3.073, 1.782, 5.342], [1.545, 4.443, 5.357], [-1.544, 4.435, 7.211], [-0.009, 7.111, 7.21], [-3.082, 7.11, 7.22], [3.071, 1.788, 7.225], [6.145, 1.784, 7.225], [0.001, 1.772, 7.252], [3.074, 7.09, 7.256], [1.546, 4.444, 7.258], [4.603, 4.458, 7.252], [-0.013, 5.327, 7.832], [1.535, 7.996, 7.841], [3.065, 0.014, 7.844], [7.685, 2.667, 7.86], [-3.069, 5.335, 7.851], [4.602, 2.682, 7.862], [4.611, 7.976, 7.88], [1.544, 2.669, 7.886], [3.071, 5.326, 7.952], [-0.028, 5.33, 9.696], [6.143, 0.001, 9.714], [3.062, 0.025, 9.731], [-3.048, 5.344, 9.73], [4.599, 2.693, 9.742], [7.684, 2.653, 9.761], [4.606, 7.956, 9.782], [1.539, 2.664, 9.801], [3.063, 5.314, 9.979], [-0.016, 7.105, 10.257], [-0.006, 1.751, 10.312], [6.12, 1.772, 10.324], [-3.054, 7.096, 10.426], [3.095, 1.784, 10.446], [4.714, 4.435, 10.464], [-1.528, 4.424, 10.459], [1.42, 4.424, 10.49], [3.035, 7.151, 10.507], [6.284, 4.497, 12.579], [-0.044, 4.208, 12.636], [-0.024, 6.888, 12.784], [-2.884, 7.178, 12.814], [3.166, 1.466, 12.846], [2.709, 7.64, 12.873], [0.205, 1.396, 12.87], [5.762, 1.935, 12.845], [4.291, 5.694, 13.841], [2.17, 3.667, 13.938], [-1.522, 4.444, 14.983], [2.673, 0.22, 15.263], [1.969, 7.427, 15.47], [-0.21, 1.365, 15.931], [4.294, 6.616, 16.515], [-0.377, 6.501, 16.556], [6.658, 2.495, 16.548], [2.111, 2.618, 16.501], [4.43, 3.942, 16.829], [-2.654, 6.551, 17.964], [5.41, 0.551, 17.999], [0.887, 4.564, 17.866], [1.984, 1.301, 18.895], [3.171, 7.184, 18.903], [-1.388, 3.183, 18.845], [4.371, 3.845, 19.898], [4.328, 1.199, 20.339], [-0.33, 1.202, 20.356], [2.004, 5.137, 20.279], [-2.554, 5.266, 20.259], [-0.225, 6.492, 20.703]]}}], "notes_on_the_results": {"notes": ["the search could add or remove atoms at the chemical potentials given, as if from a reservoir, and the interface energy includes what that gained; had the two crystals been their only source, with pure elements left over, the same cells would give 2.55 J/m², or less if those elements reacted in turn"]}, "run_times": ["structure search with the learned potential PET-MAD (196 atoms): 1,011 s on 16 vCPUs (AMD EPYC).", "r²SCAN relaxation in our DFT code (196 atoms): 185 s on 16 vCPUs (AMD EPYC).", "r²SCAN single point in our DFT code (196 atoms): 900 s on 16 vCPUs (AMD EPYC)."]}